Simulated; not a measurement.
{"material": "amorphous In₆₁Ga₂₉Sn₁₀ oxide", "nominal_atomic_percent": {"Ga": 11.37, "In": 23.92, "O": 60.78, "Sn": 3.92}, "how_its_cells_were_made": "The learned potential PET-MAD-S 1.6 cooled 6 melts of about 100 atoms (starting temperature 3100 to 3600 K) at 68 to 79 K/ps, with its pressure corrected to DFT's, to 45% of their starting temperature, and then to 300 K in a few ps. VASP, in r²SCAN+rVV10 without spin, then relaxed each glass's atoms and volume at 0 K. Springs kept the hot anions from pairing. So fast a quench leaves more disorder than a real glass has, and the composition may really crystallise or unmix.", "cell": "Number 5 of 6. One cell's values scatter about the glass's.", "atoms_in_the_cell": {"Ga": 12, "In": 24, "O": 62, "Sn": 4}, "structure": {"method": "A learned potential's quench, last relaxed in r²SCAN+rVV10 by our DFT code.", "cubic_cell_side_angstrom": 10.96, "positions_angstrom": {"Ga": [[8.26, 9.66, 5.13], [4.77, 5.92, 7.62], [2.34, 7.09, 1.94], [5.29, 4.08, 4.96], [7.04, 0.9, 4.13], [3.5, 1.89, 1.33], [9.52, 0.42, 7.15], [0.12, 5.29, 6.2], [9.85, 7.27, 4.25], [3.96, 4.97, 10.69], [0.1, 2.42, 5.41], [9.89, 3.33, 8.49]], "In": [[7.4, 8.15, 8.49], [8.11, 2.09, 1.61], [5.3, 6.08, 2.55], [10.48, 7.78, 10.58], [0.49, 1.95, 2.26], [10.88, 8.56, 7.43], [3.1, 7.42, 5.39], [7.81, 5.4, 0.12], [4.46, 9.58, 2.8], [6.37, 7.21, 5.43], [8.68, 4.16, 3.87], [9.93, 10.0, 2.13], [2.03, 0.12, 7.58], [6.16, 3.06, 9.74], [1.72, 2.71, 9.97], [7.57, 4.47, 6.88], [5.94, 10.78, 10.84], [6.3, 10.95, 7.42], [9.71, 0.19, 10.08], [10.65, 5.23, 1.47], [3.54, 0.97, 4.67], [2.47, 4.21, 3.71], [2.11, 10.24, 0.39], [3.89, 8.58, 8.82]], "O": [[1.04, 3.98, 5.24], [0.03, 10.71, 8.24], [8.2, 10.52, 3.4], [9.78, 5.75, 10.59], [7.18, 7.27, 10.31], [3.84, 3.05, 10.93], [5.35, 0.28, 3.81], [6.93, 5.15, 4.73], [8.76, 4.06, 1.59], [3.75, 6.1, 1.18], [4.65, 4.18, 8.4], [8.27, 0.32, 8.48], [8.13, 7.93, 4.45], [0.09, 4.74, 8.04], [10.05, 5.68, 3.43], [0.07, 9.8, 0.15], [2.43, 2.13, 8.12], [9.96, 10.05, 5.86], [7.16, 6.49, 1.92], [8.09, 3.79, 8.83], [1.76, 1.35, 0.58], [4.57, 4.3, 3.27], [6.67, 6.31, 7.48], [10.09, 2.4, 3.85], [10.08, 2.16, 6.96], [2.35, 6.41, 3.68], [9.36, 4.45, 5.9], [1.68, 9.15, 6.39], [3.7, 2.97, 5.44], [5.71, 9.08, 1.24], [9.39, 8.4, 8.84], [1.1, 7.73, 9.06], [3.77, 6.49, 9.19], [10.91, 8.63, 3.66], [4.95, 7.73, 3.92], [10.6, 2.29, 9.8], [4.41, 7.85, 6.98], [7.05, 9.02, 6.56], [9.78, 1.03, 1.18], [1.33, 0.92, 5.55], [4.58, 5.64, 5.79], [2.81, 10.18, 9.36], [4.15, 0.47, 6.68], [2.79, 2.08, 3.02], [2.84, 8.81, 1.66], [5.46, 1.46, 8.7], [7.25, 2.55, 3.44], [5.87, 4.75, 10.86], [7.63, 0.49, 5.84], [6.64, 1.73, 0.29], [5.78, 9.56, 9.06], [0.69, 10.96, 2.89], [1.17, 3.9, 2.0], [4.15, 0.2, 1.03], [2.98, 9.87, 4.29], [2.08, 4.73, 10.15], [1.93, 6.11, 6.72], [0.88, 6.84, 0.96], [7.99, 10.11, 0.17], [6.12, 3.04, 6.33], [9.36, 8.08, 1.5], [10.41, 7.02, 6.03]], "Sn": [[1.69, 5.91, 8.66], [0.97, 10.03, 4.64], [7.47, 8.3, 1.03], [4.28, 2.48, 7.34]]}}, "density": {"method": "The volume that VASP's r²SCAN+rVV10 gave after the learned potential's quench.", "known_error": "It was 4% from the measured density (root mean square) in 45 oxide glasses and dense films.", "g_per_cm3": 6.38}, "thermal_conductivity": {"method": "Calculated by the harmonic theory of Allen and Feldman, in r²SCAN+rVV10 without spin, by our plane-wave PAW DFT code. That relaxed the cell's atoms again at its volume, to 0.003 eV/Å, and found its force constants by perturbation theory, at 500 eV and Γ. They were interpolated to 4×4×4 wavevectors, with the long-ranged forces of the Born charges. A mode's diffusivity sums its couplings to the others by the heat flux, and we gave that sum's delta function a Gaussian's standard deviation of 1 meV, which is four spacings of the lower half of the modes. The modes have Bose–Einstein statistics, and the structure is frozen at every temperature. Anharmonicity, the long free paths of sound waves, any electrons' heat and a film's interfaces are left out.", "known_error": "It usually reads low, and it failed its check on films. For about 55 bulk oxide glasses at room temperature, it gave a median 0.8 of the measured value, and 0.65 to 1.1 for eight in ten. About a quarter of those were measured as diffusivities, which we multiplied by our own heat capacities. For 19 oxide and nitride films the median was 0.8 too, but that range was 0.5 to 1.6, and it predicted the changes between one laboratory's films no better than assuming none. In–Zn and In–Ga–Zn oxides read 0.45 to 0.75, and no oxide of Hf or Zr could be checked. Other temperatures are nearly unchecked, and the cold values can be much lower still, as Si₃N₄'s was at 100 K.", "at_300_k_w_per_m_k": 0.731, "along_x_y_and_z_at_300_k_w_per_m_k": [0.704, 0.799, 0.691], "by_temperature_w_per_m_k": {"100 K": 0.414, "150 K": 0.542, "200 K": 0.629, "250 K": 0.689, "300 K": 0.731, "400 K": 0.782, "500 K": 0.809, "600 K": 0.826}}, "dielectric_response": {"method": "Perturbation theory in r²SCAN+rVV10 by our DFT code, on a shifted 2×2×2 mesh, with the ions' part from the harmonic modes at Γ. One soft mode can dominate that part in a cell.", "known_error": "These weren't themselves checked against measurements. In 356 oxide cells both constants were a median 2% above those of a method in VASP, whose static constant erred by about 25% against measured oxides. That one was 1.6 to 1.8 times too high for five of nine films with much La or Zr, and only 0.4 to 0.6 of the four highest measured constants, those of Nb₂O₅, SrTa₂O₆, LaLuO₃ and a bismuth borate.", "electronic_dielectric_constant": 4.17, "static_dielectric_constant": 13.7, "mean_born_charges_e": {"Ga": 2.95, "In": 3.28, "O": -2.09, "Sn": 3.79}}, "run_times": ["r²SCAN+rVV10 relaxation, perturbation theory with a field and Allen–Feldman sums in our DFT code (102 atoms): 634 s on 16 vCPUs (AMD EPYC)."]}